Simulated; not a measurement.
{"title": "On MgCl₂(10-14), Sn(acac)₂ hands one acac to one Mg atom, and leaves with one of the surface's halogen atoms", "sort": "barrier of a ligand exchange", "process": "A model of a step in thermal atomic layer etching. Materials and reagents are varied systematically, so this pair needn't be a known or workable etch.", "equation": "Cl* + Sn(acac)₂ → acac* + SnCl(acac)", "notation": "A star marks what is bound to the surface. Each gas is the one written molecule, though some would condense or form dimers, as those of Al and Ga do strongly. acac is acetylacetonate.", "surface": "MgCl₂(10-14). The reacting atom is one of the top Mg atoms, chosen for its low coordination. It starts with 5 Cl as neighbours, of which no Cl is terminal. Only paths that hand the ligand to that atom were searched.", "series": [{"series": "On chlorides, heavier halides and chlorinated surfaces, Sn(acac)₂ hands one acac to a metal atom, and leaves with one of the surface's halogen atoms", "what_changes": "the surface", "here": "MgCl₂(10-14)"}, {"series": "On the (10-14) face of a dichloride of the CdCl₂ type, Sn(acac)₂ hands one acac to a metal atom, and leaves with one of the surface's halogen atoms", "what_changes": "the compound", "here": "MgCl₂"}], "method": {"slab": "The slab was cut from the crystal, at r²SCAN+rVV10's lattice, as a stoichiometric and nonpolar one whose ending the learned potential PET-MAD chose. Both its sides were relaxed in r²SCAN+rVV10 before its lowest atoms were held. For this record DFT relaxed all but the 18 held atoms of the slab's 72 (Mg₂₄Cl₄₈), in a periodic cell of 13.03 by 13.03 Å at 113° (1.56 nm²) that is 27.5 Å high.", "dft": "Plane-wave PAW DFT, with a cutoff of 540 eV (around which the plane waves fade out), the Γ point alone, Gaussian smearing of 0.02 eV and a dipole correction. Each gas is one molecule in a box, at the same cutoff. Structures were converged on r²SCAN+rVV10's own forces, to 0.03 eV/Å unless a doubt says otherwise, by our optimiser, in which a learned potential only chooses the next point. Each energy is then a single point with a search for lower electronic states, magnetic ones included. The values in HSE06-D3(BJ), rev-vdW-DF2, RPBE and ωB97M-V are such single points on r²SCAN+rVV10's structures, and not those methods' own minima or saddles. RPBE has no dispersion term, so can put a state that dispersion binds, as it does a large adsorbed molecule, far too high.", "search": "Paths were searched with the potential PET-MAD (PET-MAD-S 1.6, learned from r²SCAN without spin), with D3(BJ) added. From 64 choices of reacting atoms it relaxed 217 poses with the bonds half made, tried to climb from 44 of them to saddles, and drove the bonds from 20 other starts, and found 12 paths, repeats included. The choices were of these sorts: Sn goes to a bridging Cl of the same Mg atom; Sn goes to a bridging Cl that isn't bonded to that Mg atom. One of the lowest paths was then tried in DFT. Each saddle has a negative curvature in DFT, and was followed down on both sides. A lower path, or another reaction altogether, may exist. Any barrier between the gas and the path's start wasn't searched for in DFT. Where a path's products lie above its saddle, it was ranked mostly by their energy in the potential. The potential also searched for deeper bound states, from about 30 starts in which the ligand had already passed.", "zero_point_terms": "They are harmonic, from the vibrations of 17 atoms at and around the reacting bonds, with all the others held. None is given for a value whose free molecule isn't wholly among those atoms.", "warnings": "The optimiser's points go through the program's interface for dynamics, which can warn of a trajectory's energy whenever the search jumps to an unrelated structure. A real change of electronic state at a given structure shows against its single point, and is then listed as a doubt."}, "known_errors": ["This sort missed our check against the temperatures at which chlorosilanes begin to exchange Cl for F on fluoride powders, which tests only an order. Over 14 cases, the path's highest point over the free reagent in r²SCAN+rVV10 put 16 of 22 like pairs (73%) in the measured order, where the mark was 75% and chance gives 50%. No other reagent or sort of surface was tested. Si(CH₃)₄, which doesn't react, lay above SiCl₄ on 5 of the 5 fluorides that have both values, where the mark was 5 of 6. No single step's measured barrier was found.", "A search with twice the effort and another seed led DFT to a highest saddle or a product over 0.1 eV lower in 8 of 28 repeated cases (by up to 1.19 eV), and to another sort of outcome in 3. On bare oxides alone, it found a lower one in 4 of 7. A finer k-mesh changed 14 cases' energies by 0.003 eV on average (0.4% of their mean size), and by at most 0.01.", "Molecules and crystals passed our check of the changes between like cases, against measured or tabulated enthalpies, which include the vibrations that these energies lack. r²SCAN+rVV10's mean errors, with their shares of the enthalpies' mean size, were 0.17 eV (5%) for 19 sublimations of halides, 0.10 eV (9%) for 13 gaseous dimers and adducts, 0.31 eV (33%) for 9 gas reactions that each exchange two to four F for Cl (half of it from InF₃ alone) and 0.33 eV (35%) for 4 reactions that form gaseous acetylacetonates. In the first two groups its values mostly lie above the enthalpies. On r²SCAN+rVV10's structures the four shares were 4, 8, 50 and 52% in HSE06-D3(BJ); 11, 10, 39 and 46% in rev-vdW-DF2; 43, 42, 41 and 53% in RPBE; 4, 5, 35 and 24% in ωB97M-V.", "Energies are electronic ones, extrapolated to no smearing, with no zero-point, thermal or entropy terms and no spin–orbit coupling. They hold for this slab and coverage, and the slab's size wasn't varied for this case."], "reacting_bonds": {"site_and_mechanism": "Sn goes to a bridging Cl of the same Mg atom", "bonds_to_form": ["O80–Mg24", "Sn73–Cl61"], "bonds_to_break": ["Sn73–O74", "Sn73–O80"], "bonds_free_to_break_or_stay": ["Cl61–Mg15", "Cl61–Mg24"]}, "outcome": "Two saddles were found on the path. This path's largest rise is from the adsorbed complex to the products apart. Off this path, a larger rise is the leaving molecule's desorption (with any later settling of the surface), after the exchange, from the most strongly bound state that a separate search found.", "values": [{"quantity": "barrier", "definition": "The energy of saddle 2 less that of the adsorbed complex. It's the path's largest rise from a minimum to a later saddle. The path itself starts 0.09 eV above the latter, and no barrier between those two was calculated. Each method takes its own largest such value, among the sound states that it calculated, so in HSE06-D3(BJ) it's from the adsorbed complex to saddle 1.", "eV": {"r²SCAN+rVV10": 0.65, "HSE06-D3(BJ)": 0.59, "rev-vdW-DF2": 0.63, "RPBE": 0.8, "ωB97M-V": 0.65}, "agreement": "The slab's 4 methods with dispersion span 0.06 eV, or 9% of r²SCAN+rVV10's value.", "zero_point_term_to_add_eV": {"r²SCAN+rVV10": 0.0}}, {"quantity": "saddle's energy from the gas", "definition": "The energy of saddle 2 less that of the reactants apart. It's negative where the saddle lies below the gas's level. Each method takes its own largest such value, among the sound states that it calculated, so in HSE06-D3(BJ) it's from the reactants apart to saddle 1.", "eV": {"r²SCAN+rVV10": -1.04, "HSE06-D3(BJ)": -1.2, "rev-vdW-DF2": -0.95, "RPBE": 0.62, "ωB97M-V": -1.17}, "agreement": "The slab's 4 methods with dispersion agree on the sign, and span 0.25 eV, or 24% of r²SCAN+rVV10's value. RPBE, without dispersion, has the opposite sign to r²SCAN+rVV10."}, {"quantity": "reverse barrier", "definition": "The energy of saddle 1 less that of intermediate 1. It's the largest such rise on the way back from the path's end.", "eV": {"r²SCAN+rVV10": 0.38, "HSE06-D3(BJ)": 0.41, "rev-vdW-DF2": 0.28, "RPBE": 0.29, "ωB97M-V": 0.4}, "agreement": "The slab's 4 methods with dispersion span 0.13 eV, or 34% of r²SCAN+rVV10's value.", "zero_point_term_to_add_eV": {"r²SCAN+rVV10": -0.02}}, {"quantity": "largest rise", "definition": "Each method's own largest rise from one state to a later one, between the reactants and the products, among the path's states that it calculated. In r²SCAN+rVV10 it's from the adsorbed complex to the products apart.", "eV": {"r²SCAN+rVV10": 1.09, "HSE06-D3(BJ)": 1.13, "rev-vdW-DF2": 0.99, "RPBE": 0.8, "ωB97M-V": 1.18}, "agreement": "The slab's 4 methods with dispersion span 0.19 eV, or 17% of r²SCAN+rVV10's value."}, {"quantity": "adsorption energy", "definition": "The energy of the adsorbed complex less that of the reactants apart. It's negative where the gas binds. That state is a chemically bound adduct, with Sn73–Cl66 formed. Only places near the reacting sites were searched.", "eV": {"r²SCAN+rVV10": -1.7, "HSE06-D3(BJ)": -1.79, "rev-vdW-DF2": -1.58, "RPBE": -0.18, "ωB97M-V": -1.82}, "agreement": "The slab's 4 methods with dispersion agree on the sign, and span 0.24 eV, or 14% of r²SCAN+rVV10's value. RPBE, without dispersion, has the same sign as r²SCAN+rVV10."}, {"quantity": "reaction energy", "definition": "The energy of the products apart less that of the reactants apart. It's negative where the step releases energy. The surface after was relaxed from this path's end, and may not be in its lowest form.", "eV": {"r²SCAN+rVV10": -0.6, "HSE06-D3(BJ)": -0.65, "rev-vdW-DF2": -0.59, "RPBE": -0.43, "ωB97M-V": -0.64}, "agreement": "The slab's 4 methods with dispersion agree on the sign, and span 0.06 eV, or 10% of r²SCAN+rVV10's value. RPBE, without dispersion, has the same sign as r²SCAN+rVV10."}, {"quantity": "reaction energy before anything leaves", "definition": "The energy of the path's end less that of the reactants apart.", "eV": {"r²SCAN+rVV10": -1.09, "HSE06-D3(BJ)": -1.28, "rev-vdW-DF2": -0.99, "RPBE": 0.6}}, {"quantity": "desorption energy of what leaves", "definition": "The energy of the products apart less that of the path's end. It includes the surface's relaxation afterwards, and no barrier to it was searched for.", "eV": {"r²SCAN+rVV10": 0.49, "HSE06-D3(BJ)": 0.62, "rev-vdW-DF2": 0.39, "RPBE": -1.04, "ωB97M-V": 0.58}, "agreement": "The slab's 4 methods with dispersion agree on the sign, and span 0.23 eV, or 47% of r²SCAN+rVV10's value. RPBE, without dispersion, has the opposite sign to r²SCAN+rVV10."}, {"quantity": "energy of the deepest bound state that a separate search found", "definition": "From the reactants apart. The potential proposed it, and DFT relaxed it. The way into it wasn't calculated. In it the exchange is done, and the molecule that is to leave is still adsorbed. It has the bonds Mg15–Cl61 2.60, Mg15–O74 2.07, Mg18–O88 2.24, Mg24–O74 2.11, Mg24–O80 1.98, Cl60–Sn73 2.88, Cl61–Sn73 2.53, Sn73–O88 2.27 and Sn73–O94 2.16 Å.", "eV": {"r²SCAN+rVV10": -1.82, "HSE06-D3(BJ)": -1.94, "rev-vdW-DF2": -1.72, "RPBE": -0.37, "ωB97M-V": -1.96}, "agreement": "The slab's 4 methods with dispersion agree on the sign, and span 0.24 eV, or 13% of r²SCAN+rVV10's value. RPBE, without dispersion, has the same sign as r²SCAN+rVV10."}, {"quantity": "rise from that state", "definition": "The energy of the leaving gas and the surface after the step, less that state's. It is the leaving molecule's desorption (with any later settling of the surface), after the exchange, from the most strongly bound state that a separate search found. It matters only if the molecule reaches that state. The other values count from the path's own states.", "eV": {"HSE06-D3(BJ)": 1.28, "rev-vdW-DF2": 1.13, "RPBE": -0.06, "ωB97M-V": 1.32}}], "notes": ["The potential also found a route to the products apart with no saddle, whose top it puts at -0.7 eV, so the gas may be able to leave without crossing this one."], "states": {"about": "All of these are r²SCAN+rVV10's, unless a key names another method. An atom's number is its place in the cell, and a bonded neighbour is any atom within about 1.3 times the sum of the covalent radii, which at a saddle can be a mere contact. Energies count from the surface before the step, with any arriving gas far away. An imaginary wavenumber is from DFT's curvature along a direction that the optimiser's model gave, so its size is a lower limit. Stiff vibrations are the harmonic ones above 1300 cm⁻¹, of the atoms around the reacting bonds alone. A slab's gap and edges are those of the whole thin slab at its k-points, surface states and underside included, so they aren't the material's own. Where a molecule has no bound empty level, its LUMO is a state of its box. The dipole is the whole cell's, and is positive where its positive end is on top.", "in_order": [{"state": "the surface before the step", "is": "a minimum", "lengths_Å": {"Cl61–Mg15": 2.39, "Cl61–Mg24": 2.39}, "bonded_neighbours_Å": {"Mg15": "Cl62 2.39, Cl61 2.39, Cl49 2.44, Cl59 2.56, Cl60 2.56", "Mg24": "Cl66 2.39, Cl61 2.39, Cl48 2.44, Cl58 2.56, Cl59 2.56", "Cl61": "Mg24 2.39, Mg15 2.39"}, "bader_charges_e": {"Mg15": 1.74, "Mg24": 1.74, "Cl61": -0.86}, "gap_eV": {"r²SCAN+rVV10": 6.11, "HSE06-D3(BJ)": 6.69}, "band_edges_from_the_vacuum_eV": {"r²SCAN+rVV10": {"highest_filled": -7.84, "lowest_empty": -1.73}, "HSE06-D3(BJ)": {"highest_filled": -8.43, "lowest_empty": -1.74}}, "dipole_e_Å": 0.01}, {"state": "the arriving gas", "is": "a molecule of SnC₁₀H₁₄O₄", "lengths_Å": {"Sn73–O74": 2.26, "Sn73–O80": 2.15}, "stiff_vibrations_per_cm": [1401, 1562], "bonded_neighbours_Å": {"Sn73": "O80 2.15, O94 2.15, O74 2.26, O88 2.26", "O74": "C75 1.26, Sn73 2.26", "O80": "C78 1.28, Sn73 2.15"}, "bader_charges_e": {"Sn73": 1.45, "O74": -1.24, "O80": -1.25}, "homo_lumo_gap_eV": {"r²SCAN+rVV10": 3.74, "HSE06-D3(BJ)": 4.61}}, {"state": "the adsorbed complex", "is": "a minimum off the path, the lowest that was found with the gas whole, which may lie at another site", "energy_eV": -1.7, "lengths_Å": {"Sn73–O74": 2.14, "Sn73–O80": 2.21, "O88–Mg24": 2.01, "O94–Mg23": 2.11}, "stiff_vibrations_per_cm": [1376, 1539], "bonded_neighbours_Å": {"Mg23": "O94 2.11, Cl65 2.43, Cl66 2.46, Cl58 2.55, Cl56 2.59, Cl46 2.60", "Mg24": "O88 2.01, Cl61 2.43, Cl66 2.50, Cl48 2.58, Cl59 2.58, Cl58 2.61", "Sn73": "O74 2.14, O80 2.21, O94 2.30, Cl66 2.88", "O74": "C75 1.28, Sn73 2.14", "O80": "C78 1.28, Sn73 2.21", "O88": "C89 1.27, Mg24 2.01", "O94": "C92 1.31, Mg23 2.11, Sn73 2.30"}, "bader_charges_e": {"Mg23": 1.75, "Mg24": 1.75, "Sn73": 1.46, "O74": -1.24, "O80": -1.25, "O88": -1.33, "O94": -1.32, "sum over the atoms from the gas": -0.06}, "gap_eV": {"r²SCAN+rVV10": 3.35, "HSE06-D3(BJ)": 4.16}, "dipole_e_Å": 1.07, "other_bonds_since_the_reactants": "Mg23–O94, Mg24–O88 and Cl66–Sn73 formed, and Sn73–O88 parted"}, {"state": "the path's start", "is": "a minimum", "energy_eV": -1.6, "lengths_Å": {"O80–Mg24": 2.1, "Sn73–Cl61": 3.28, "Sn73–O74": 2.22, "Sn73–O80": 2.28, "Cl61–Mg15": 2.39, "Cl61–Mg24": 2.5}, "other_bonds_since_the_reactants": "Mg23–O88 and Cl66–Sn73 formed, and Sn73–O88 parted"}, {"state": "saddle 1", "is": "a saddle", "energy_eV": -1.09, "lengths_Å": {"O80–Mg24": 2.06, "Sn73–Cl61": 2.93, "Sn73–O74": 2.51, "Sn73–O80": 2.21, "Cl61–Mg15": 2.4, "Cl61–Mg24": 2.53}, "angles_deg": {"Sn73–O80–Mg24": 98, "Cl61–Mg24–O80": 92, "O74–Sn73–Cl61": 67, "O80–Sn73–Cl61": 79, "Mg15–Cl61–Sn73": 108, "Mg24–Cl61–Sn73": 72}, "imaginary_wavenumber_per_cm": 104, "stiff_vibrations_per_cm": [1328, 1536], "bonded_neighbours_Å": {"Mg15": "Cl61 2.40, Cl62 2.40, Cl49 2.52, Cl59 2.56, Cl60 2.60", "Mg24": "O80 2.06, Cl48 2.46, Cl66 2.46, Cl58 2.46, Cl59 2.51, Cl61 2.53", "Cl61": "Mg15 2.40, Mg24 2.53, Sn73 2.93", "Sn73": "O94 2.17, O80 2.21, O74 2.51, Cl66 2.90, Cl61 2.93", "O74": "C75 1.26, Sn73 2.51", "O80": "C78 1.31, Mg24 2.06, Sn73 2.21"}, "bader_charges_e": {"Mg15": 1.74, "Mg24": 1.74, "Cl61": -0.81, "Sn73": 1.45, "O74": -1.26, "O80": -1.32}, "gap_eV": {"r²SCAN+rVV10": 3.15, "HSE06-D3(BJ)": 3.93}, "dipole_e_Å": 1.04, "other_bonds_since_the_reactants": "Mg23–O88 and Cl66–Sn73 formed, and Sn73–O88 parted"}, {"state": "intermediate 1", "is": "a minimum", "energy_eV": -1.47, "lengths_Å": {"O80–Mg24": 2.06, "Sn73–Cl61": 2.97, "Sn73–O74": 3.9, "Sn73–O80": 2.18, "Cl61–Mg15": 2.47, "Cl61–Mg24": 2.47}, "stiff_vibrations_per_cm": [1326, 1611], "bonded_neighbours_Å": {"Mg15": "O74 1.98, Cl62 2.42, Cl61 2.47, Cl49 2.59, Cl60 2.61, Cl59 2.67", "Mg24": "O80 2.06, Cl59 2.44, Cl48 2.46, Cl61 2.47, Cl58 2.50, Cl66 2.58", "Cl61": "Mg15 2.47, Mg24 2.47, Sn73 2.97", "Sn73": "O94 2.13, O80 2.18, Cl66 2.60, Cl61 2.97", "O74": "C75 1.25, Mg15 1.98", "O80": "C78 1.32, Mg24 2.06, Sn73 2.18"}, "bader_charges_e": {"Mg15": 1.75, "Mg24": 1.74, "Cl61": -0.81, "Sn73": 1.42, "O74": -1.32, "O80": -1.34}, "gap_eV": {"r²SCAN+rVV10": 3.34, "HSE06-D3(BJ)": 4.14}, "dipole_e_Å": 1.27, "other_bonds_since_the_reactants": "Mg15–O74, Mg23–O88 and Cl66–Sn73 formed, and Sn73–O88 parted"}, {"state": "saddle 2", "is": "a saddle", "energy_eV": -1.04, "lengths_Å": {"O80–Mg24": 1.97, "Sn73–Cl61": 2.76, "Sn73–O74": 4.52, "Sn73–O80": 3.15, "Cl61–Mg15": 2.54, "Cl61–Mg24": 2.52}, "angles_deg": {"Sn73–O80–Mg24": 82, "Cl61–Mg24–O80": 87, "O74–Sn73–Cl61": 44, "O80–Sn73–Cl61": 63, "Mg15–Cl61–Sn73": 136, "Mg24–Cl61–Sn73": 82}, "imaginary_wavenumber_per_cm": 28, "stiff_vibrations_per_cm": [1437, 1589], "bonded_neighbours_Å": {"Mg15": "O74 1.93, Cl62 2.43, Cl61 2.54, Cl60 2.60, Cl59 2.62, Cl49 2.63", "Mg24": "O80 1.97, Cl59 2.46, Cl58 2.48, Cl61 2.52, Cl48 2.52, Cl66 2.62", "Cl61": "Mg24 2.52, Mg15 2.54, Sn73 2.76", "Sn73": "O94 2.10, Cl66 2.53, Cl61 2.76", "O74": "C75 1.26, Mg15 1.93", "O80": "C78 1.28, Mg24 1.97"}, "bader_charges_e": {"Mg15": 1.76, "Mg24": 1.75, "Cl61": -0.78, "Sn73": 1.38, "O74": -1.35, "O80": -1.34}, "gap_eV": {"r²SCAN+rVV10": 2.85, "HSE06-D3(BJ)": 3.6}, "dipole_e_Å": 1.06, "other_bonds_since_the_reactants": "Mg23–O88 and Cl66–Sn73 formed, and Sn73–O88 parted"}, {"state": "the path's end", "is": "a minimum", "energy_eV": -1.09, "lengths_Å": {"O80–Mg24": 1.95, "Sn73–Cl61": 2.65, "Sn73–O74": 4.96, "Sn73–O80": 3.85, "Cl61–Mg15": 2.65, "Cl61–Mg24": 2.52}, "stiff_vibrations_per_cm": [1451, 1583], "bonded_neighbours_Å": {"Mg15": "O74 1.93, Cl62 2.43, Cl60 2.55, Cl59 2.57, Cl61 2.65, Cl49 2.67", "Mg24": "O80 1.95, Cl58 2.46, Cl59 2.48, Cl61 2.52, Cl48 2.59, Cl66 2.73", "Cl61": "Mg24 2.52, Mg15 2.65, Sn73 2.65", "Sn73": "O94 2.08, Cl66 2.54, Cl61 2.65", "O74": "C75 1.27, Mg15 1.93", "O80": "C78 1.27, Mg24 1.95"}, "bader_charges_e": {"Mg15": 1.76, "Mg24": 1.75, "Cl61": -0.76, "Sn73": 1.37, "O74": -1.35, "O80": -1.34}, "gap_eV": {"r²SCAN+rVV10": 3.07, "HSE06-D3(BJ)": 3.84}, "dipole_e_Å": 0.92, "other_bonds_since_the_reactants": "Mg15–O74, Mg23–O88 and Cl66–Sn73 formed, and Sn73–O88 parted"}, {"state": "the surface after the step", "is": "a minimum", "lengths_Å": {"O80–Mg24": 1.97}, "stiff_vibrations_per_cm": [1358, 1582], "bonded_neighbours_Å": {"Mg15": "O74 2.04, Cl62 2.41, Cl49 2.43, Cl59 2.49, Cl60 2.61", "Mg24": "O80 1.97, O74 2.14, Cl66 2.48, Cl59 2.56, Cl48 2.60, Cl58 2.62", "O74": "C75 1.32, Mg15 2.04, Mg24 2.14", "O80": "C78 1.26, Mg24 1.97"}, "bader_charges_e": {"Mg15": 1.75, "Mg24": 1.76, "O74": -1.39, "O80": -1.3}, "gap_eV": {"r²SCAN+rVV10": 3.84, "HSE06-D3(BJ)": 4.68}, "band_edges_from_the_vacuum_eV": {"r²SCAN+rVV10": {"highest_filled": -6.24, "lowest_empty": -2.4}, "HSE06-D3(BJ)": {"highest_filled": -6.71, "lowest_empty": -2.04}}, "dipole_e_Å": 0.53, "other_bonds_since_the_reactants": "Mg15–O74 and Mg24–O74 formed"}, {"state": "the leaving gas", "is": "a molecule of SnC₅H₇O₂Cl", "lengths_Å": {"Sn73–Cl61": 2.41}, "bonded_neighbours_Å": {"Cl61": "Sn73 2.41", "Sn73": "O88 2.13, O94 2.13, Cl61 2.41"}, "bader_charges_e": {"Cl61": -0.66, "Sn73": 1.33}, "homo_lumo_gap_eV": {"r²SCAN+rVV10": 3.69, "HSE06-D3(BJ)": 4.46}}]}, "structures": {"about": "Positions in Å of the reacting groups and the atoms that hold them, with the vacuum along +z. The minima and saddles are r²SCAN+rVV10's. The slab is periodic in its plane, so two bonded atoms may be printed a cell apart.", "the path's start": "Mg15 7.77 11.70 13.83; Mg23 1.74 15.85 14.26; Mg24 4.84 13.91 14.08; Cl48 4.91 13.95 11.55; Cl49 7.92 11.92 11.42; Cl58 4.31 16.35 13.93; Cl59 7.37 14.19 13.96; Cl60 10.27 12.21 13.97; Cl61 5.43 11.49 14.29; Cl62 8.47 9.50 14.49; Cl66 2.44 13.49 14.07; Sn73 3.25 12.26 16.62; O74 4.81 11.77 18.12; C75 5.76 12.47 18.58; C76 6.58 11.86 19.67; C77 6.08 13.77 18.15; C78 5.60 14.43 17.03; C79 6.08 15.81 16.75; O80 4.76 13.91 16.18; H81 6.59 12.50 20.55; H82 7.62 11.76 19.34; H83 6.19 10.88 19.93; H84 6.83 14.29 18.73; H85 6.69 15.84 15.85; H86 6.67 16.20 17.58; H87 5.23 16.47 16.57; O88 2.13 15.89 16.19; C89 2.60 16.52 17.16; C90 2.85 18.00 17.00; C91 2.90 15.93 18.41; C92 2.78 14.59 18.75; C93 3.03 14.16 20.17; O94 2.40 13.66 17.95; H95 1.89 18.51 16.87; H96 3.42 18.19 16.09; H97 3.37 18.43 17.86; H98 3.25 16.59 19.19; H99 3.47 14.95 20.78; H100 3.67 13.28 20.18; H101 2.08 13.86 20.61", "saddle 1": "Mg15 7.71 11.72 14.01; Mg23 1.81 15.83 14.38; Mg24 4.93 14.07 13.91; Cl48 4.91 14.02 11.46; Cl49 7.94 11.92 11.50; Cl58 4.29 16.44 13.88; Cl59 7.44 14.26 13.90; Cl60 10.26 12.20 14.04; Cl61 5.32 11.57 13.85; Cl62 8.44 9.49 14.51; Cl66 2.60 13.43 14.35; Sn73 4.18 12.24 16.47; O74 6.67 11.92 16.52; C75 7.37 12.71 17.22; C76 8.72 12.24 17.69; C77 6.99 14.05 17.49; C78 6.07 14.73 16.72; C79 6.15 16.22 16.64; O80 5.18 14.14 15.95; H81 8.94 12.62 18.69; H82 9.48 12.64 17.01; H83 8.76 11.16 17.67; H84 7.66 14.65 18.09; H85 6.74 16.49 15.76; H86 6.64 16.63 17.51; H87 5.16 16.66 16.51; O88 2.27 15.84 16.29; C89 2.67 16.48 17.29; C90 2.61 17.99 17.23; C91 3.20 15.89 18.46; C92 3.48 14.55 18.70; C93 4.08 14.16 20.03; O94 3.25 13.58 17.90; H95 1.59 18.30 17.05; H96 3.20 18.34 16.38; H97 2.98 18.46 18.14; H98 3.47 16.57 19.26; H99 4.22 15.01 20.69; H100 5.04 13.67 19.85; H101 3.42 13.43 20.51", "saddle 2": "Mg15 7.79 11.79 14.24; Mg23 1.69 15.87 14.22; Mg24 5.01 14.02 14.05; Cl48 4.93 14.01 11.53; Cl49 7.93 11.95 11.62; Cl58 4.21 16.36 13.97; Cl59 7.44 14.37 13.90; Cl60 10.36 12.17 14.06; Cl61 5.28 11.52 13.97; Cl62 8.39 9.43 14.30; Cl66 2.48 13.36 13.90; Sn73 3.07 11.61 15.63; O74 7.54 12.10 16.13; C75 7.80 12.84 17.12; C76 9.05 12.51 17.89; C77 7.05 13.97 17.50; C78 5.96 14.52 16.83; C79 5.69 15.98 17.04; O80 5.21 13.89 16.00; H81 9.15 13.08 18.81; H82 9.91 12.72 17.25; H83 9.07 11.44 18.10; H84 7.49 14.58 18.28; H85 6.28 16.54 16.31; H86 5.99 16.31 18.03; H87 4.64 16.22 16.86; O88 1.93 15.70 16.13; C89 2.10 15.98 17.33; C90 1.86 17.41 17.75; C91 2.55 15.05 18.31; C92 2.84 13.72 18.06; C93 3.56 12.89 19.08; O94 2.52 13.14 16.96; H95 0.82 17.66 17.53; H96 2.47 18.07 17.14; H97 2.06 17.59 18.81; H98 2.77 15.44 19.29; H99 3.71 13.43 20.02; H100 4.54 12.62 18.68; H101 3.00 11.97 19.27", "the path's end": "Mg15 7.93 11.94 14.34; Mg23 1.71 15.88 14.29; Mg24 5.09 14.16 14.22; Cl48 4.94 14.02 11.64; Cl49 7.93 11.95 11.68; Cl58 4.22 16.45 14.00; Cl59 7.53 14.43 13.86; Cl60 10.45 12.22 14.02; Cl61 5.30 11.65 14.31; Cl62 8.41 9.56 14.41; Cl66 2.49 13.42 13.87; Sn73 2.95 11.55 15.53; O74 7.79 12.38 16.22; C75 8.20 13.22 17.07; C76 9.52 12.91 17.73; C77 7.56 14.43 17.40; C78 6.41 14.97 16.80; C79 6.17 16.44 16.95; O80 5.58 14.30 16.10; H81 9.75 13.57 18.56; H82 10.31 13.01 16.98; H83 9.52 11.87 18.06; H84 8.10 15.08 18.07; H85 6.52 16.93 16.03; H86 6.73 16.88 17.78; H87 5.11 16.66 17.04; O88 2.05 15.68 16.18; C89 2.49 15.97 17.32; C90 2.35 17.41 17.76; C91 3.13 15.06 18.19; C92 3.43 13.74 17.88; C93 4.34 12.93 18.75; O94 2.96 13.17 16.83; H95 1.29 17.67 17.77; H96 2.82 18.05 17.02; H97 2.78 17.59 18.74; H98 3.51 15.45 19.12; H99 4.69 13.48 19.62; H100 5.20 12.62 18.15; H101 3.82 12.02 19.08"}, "doubts": ["Some of these results are doubtful; see the notes after them."], "notes_on_the_results": {"doubts": ["In the adsorbed complex one of an acac's two O has largely left its centre for the reacting atom, and values that count from or to this state include that."]}, "run_times": ["search for a molecule's low forms with the learned potential OrbMol-v2, 2 runs (16 to 29 atoms): 49 to 932 s each on 8 vCPUs (AMD EPYC, Intel Xeon).", "search for the step's paths with the learned potential PET-MAD and D3(BJ) (101 atoms): 2,382 s on 16 vCPUs (Intel Xeon).", "r²SCAN+rVV10 relaxation, with the learned potential PET-MAD choosing the steps, 13 runs (72 to 101 atoms): 43 to 188 s each on 16 vCPUs (AMD EPYC, Intel Xeon).", "r²SCAN+rVV10 single point, with a search for lower electronic states, 18 runs (72 to 101 atoms): 41 to 150 s each on 16 vCPUs (AMD EPYC, Intel Xeon).", "r²SCAN+rVV10 relaxation of a molecule in the DFT code, with the learned potential PET-MAD choosing the steps (29 atoms): 115 s on 16 vCPUs (AMD EPYC).", "r²SCAN+rVV10 single point of a molecule in the DFT code, with a search for lower electronic states, 2 runs (29 atoms): 32 to 47 s each on 16 vCPUs (AMD EPYC).", "r²SCAN+rVV10 search for saddles and their ends in the DFT code, with the learned potential PET-MAD choosing the steps, 3 runs (101 atoms): 722 to 2,071 s each on 16 vCPUs (AMD EPYC).", "r²SCAN+rVV10 relaxation of a molecule in the DFT code, with the learned potential PET-MAD choosing the steps, 2 runs (16 atoms): 47 s each on 8 vCPUs (AMD EPYC).", "r²SCAN+rVV10 single point of a molecule in the DFT code, with a search for lower electronic states, 3 runs (16 atoms): 37 to 59 s each on 8 vCPUs (AMD EPYC).", "rev-vdW-DF2 single point of a molecule in the DFT code, with a search for lower electronic states, 2 runs (29 atoms): 26 to 32 s each on 16 vCPUs (AMD EPYC).", "RPBE single point of a molecule in the DFT code, with a search for lower electronic states, 2 runs (29 atoms): 13 to 17 s each on 16 vCPUs (AMD EPYC).", "HSE06-D3(BJ) single point of a molecule in the DFT code, with a search for lower electronic states, 4 runs (16 to 29 atoms): 11 to 13 s each on one H200.", "ωB97M-V single point of a molecule in the DFT code, with a search for lower electronic states, 3 runs (16 to 29 atoms): 20 to 29 s each on one H200.", "rev-vdW-DF2 single point of a molecule in the DFT code, with a search for lower electronic states, 2 runs (16 atoms): 26 to 49 s each on 8 vCPUs (AMD EPYC).", "RPBE single point of a molecule in the DFT code, with a search for lower electronic states, 2 runs (16 atoms): 15 to 24 s each on 8 vCPUs (AMD EPYC).", "rev-vdW-DF2 single point, with a search for lower electronic states, 5 runs (72 to 101 atoms): 34 to 110 s each on 16 vCPUs (AMD EPYC, Intel Xeon).", "RPBE single point, with a search for lower electronic states, 5 runs (72 to 101 atoms): 21 to 107 s each on 16 vCPUs (AMD EPYC, Intel Xeon).", "HSE06-D3(BJ) single point, with a search for lower electronic states, 2 runs (72 atoms): 11 to 16 s each on one H200.", "ωB97M-V single point, with a search for lower electronic states, 3 runs (72 to 85 atoms): 27 to 34 s each on one H200.", "rev-vdW-DF2 single points on 5 structures in the DFT code, with a search for lower electronic states (101 atoms): 222 s on 16 vCPUs (AMD EPYC).", "RPBE single points on 5 structures in the DFT code, with a search for lower electronic states (101 atoms): 132 s on 16 vCPUs (AMD EPYC).", "HSE06-D3(BJ) single points on 5 structures in the DFT code, with a search for lower electronic states (101 atoms): 72 s on one H200.", "ωB97M-V single points on 5 structures in the DFT code, with a search for lower electronic states (101 atoms): 160 s on one H200.", "r²SCAN+rVV10 force constants by finite differences in the DFT code, 8 runs (29 to 101 atoms): 258 to 2,049 s each on 16 vCPUs (AMD EPYC, Intel Xeon).", "r²SCAN+rVV10 force constants by finite differences in the DFT code (16 atoms): 102 s on 8 vCPUs (AMD EPYC).", "HSE06-D3(BJ) single point, with a search for lower electronic states, 3 runs (85 to 101 atoms): 16 to 17 s each on one H100.", "ωB97M-V single point, with a search for lower electronic states, 2 runs (101 atoms): 35 to 39 s each on one H100.", "search for bound states with the learned potential PET-MAD and D3(BJ) (101 atoms): 328 s on 16 vCPUs (AMD EPYC).", "search for low forms with the learned potential PET-MAD and D3(BJ) (85 atoms): 792 s on 16 vCPUs (AMD EPYC).", "r²SCAN+rVV10 relaxation of a molecule in the DFT code, with the learned potential OrbMol-v2 choosing the steps, 2 runs (16 to 29 atoms): 29 to 823 s each on 16 vCPUs (AMD EPYC).", "ωB97M-V single point of a molecule in the DFT code, with a search for lower electronic states (16 atoms): 20 s on one H100."]}